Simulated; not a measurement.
{"formula": "Ba3Pd9SbP2", "space_group": "P-3m1", "property": "Bader charges", "method": {"name": "r²SCAN, with Bader's analysis of the density", "program": "our DFT code", "known_error": "In our tests on over 100 crystals, our DFT code's and VASP's mean charges of an element differed by 0.01 e in the median, and by about 0.3 e at most, in perchlorates, where our DFT code's match a calculation with all the electrons."}, "notes": ["Sites are numbered by element in the order of the structure's list, and are given only where an element's atoms differ by 0.05 e or more.", "A Bader charge is not an oxidation state: in a salt it's usually smaller, and in an alloy it also counts how the atoms share the space.", "Our own script averages the atoms' charges, and gives any maximum of the density on a bond between two like atoms of a non-metal or metalloid to those atoms.", "Electrons between the atoms, as in an electride, count as an atom's unless the density has a maximum there.", "The values leave out spin–orbit coupling."], "values": {"mean_charges_e": {"Ba": 1.33, "Pd": -0.4, "Sb": 0.04, "P": -0.2}, "charges_of_unlike_sites_e": {"Ba1": 1.22, "Ba2": 1.38, "Pd1": -0.26, "Pd2": -0.47}, "mean_basin_volumes_Å3": {"Ba": 25.5, "Pd": 22.4, "Sb": 24.1, "P": 14.5}}, "structure": {"cell": {"a": 6.526, "c": 8.964}, "sites": [["Ba", "1a", 0, 0, 0], ["Ba", "2d", "1/3", "2/3", 0.3628], ["Pd", "3e", 0.5, 0, 0], ["Pd", "6i", 0.1526, 0.8474, 0.7226], ["Sb", "1b", 0, 0, 0.5], ["P", "2d", "1/3", "2/3", 0.8376]], "relaxed_in": "r²SCAN", "starting_structure": "a calculated one from the Alexandria database"}, "ground_state": {"method": "r²SCAN", "program": "our DFT code", "energy_above_hull_meV_per_atom": 110, "magnetic_order": "none"}, "run_times": {"this_property": ["Our DFT code, r²SCAN single point with Bader charges (15 atoms, 288 k-points): 13 s on 16 vCPUs (AMD EPYC)."]}}